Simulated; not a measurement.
{"formula": "Cs2In2As2O7", "space_group": "Imm2", "property": "electric field gradients and quadrupole couplings", "method": {"name": "r²SCAN", "program": "dft", "known_error": "In our tests on 74 crystals, 83 quadrupole couplings of various elements lay typically 10% from the measured ones, and within 25% four times in five, though small ones can be far off."}, "notes": ["The gradients are for atoms at rest. Vzz is the tensor's principal value of largest size. A coupling is the size of eQVzz/h, for the isotope's tabulated quadrupole moment Q (Stone, IAEA, INDC(NDS)-0833, 2021). A site's number counts its element's sites in the structure's order.", "Spin–orbit coupling is left out, which can move the gradients at and beside In. In our tests it moved some heavy elements' by next to nothing, and Bi's in Bi₂Se₃ by over half.", "The remaining notes are on the crystal's structure and ground state.", "The gap in r²SCAN is typically 20 to 30% too narrow, by our tests."], "structure": {"cell": {"a": 5.786, "b": 10.687, "c": 9.593}, "sites": [["Cs", "2a", 0, 0, 0], ["Cs", "2b", 0, 0.5, 0.1649], ["In", "4d", 0, 0.1688, 0.3975], ["As", "4d", 0, 0.273, 0.7309], ["O", "2a", 0, 0, 0.3054], ["O", "4d", 0, 0.1486, 0.6101], ["O", "8e", 0.23, 0.2178, 0.8366]], "relaxed_in": "r²SCAN", "starting_structure": "a calculated one, made by putting other elements into a structure from the Materials Project or the Crystallography Open Database and relaxing it with the learned potential PET-OMat"}, "values": {"sites": {"Cs1": {"Vzz_1e21_V_per_m2": 10.8, "asymmetry": 0.27, "isotope": "133Cs", "quadrupole_coupling_size_MHz": 0.892, "highest_NQR_line_MHz": 0.19}, "Cs2": {"Vzz_1e21_V_per_m2": 13.0, "asymmetry": 0.5, "isotope": "133Cs", "quadrupole_coupling_size_MHz": 1.08, "highest_NQR_line_MHz": 0.225}, "In": {"Vzz_1e21_V_per_m2": -5.17, "asymmetry": 0.73, "isotope": "115In", "quadrupole_coupling_size_MHz": 96.5, "highest_NQR_line_MHz": 15.4}, "As": {"Vzz_1e21_V_per_m2": -23.3, "asymmetry": 0.06, "Vzz_axis": "at 59° to its shortest bond (to O)", "isotope": "75As", "quadrupole_coupling_size_MHz": 175, "highest_NQR_line_MHz": 87.7}, "O1": {"Vzz_1e21_V_per_m2": 8.73, "asymmetry": 0.64, "isotope": "17O", "quadrupole_coupling_size_MHz": 5.4, "highest_NQR_line_MHz": 1.52}, "O2": {"Vzz_1e21_V_per_m2": 9.81, "asymmetry": 0.47, "isotope": "17O", "quadrupole_coupling_size_MHz": 6.07, "highest_NQR_line_MHz": 1.75}, "O3": {"Vzz_1e21_V_per_m2": 9.42, "asymmetry": 0.59, "isotope": "17O", "quadrupole_coupling_size_MHz": 5.83, "highest_NQR_line_MHz": 1.65}}}, "ground_state": {"method": "r²SCAN", "program": "dft", "energy_above_hull_meV_per_atom": 70, "magnetic_order": "none"}, "notes_on_the_results": {"notes": ["Among the atoms of As, Vzz lies along 2 different directions.", "By Löwdin's projections, As's p orbital along the axis of Vzz holds 1.02 electrons, and the two across it 0.61 each on average. These counts move charge from anions to cations, so they compare only between sites with like neighbours, and to about 0.03 electron. In our tests such counts followed large changes of a gradient, but not always those of about 10%."]}, "run_times": {"this_property": ["r²SCAN single point with electric field gradients (13 atoms, 144 k-points): 33 s on 4 vCPUs (Intel Xeon).", "r²SCAN single point (13 atoms, 144 k-points): 42 s on 4 vCPUs (Intel Xeon).", "Together these used 5.0 vCPU-minutes."]}}